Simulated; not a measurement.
{"subject": "A step of wet etching: the Si–Br bond of SiH₃–Br, attacked in water by OH⁻, with 3 further water molecules", "context": "The molecule can be a dissolved product of etching. The etchant is met in TMAH, KOH and ammonia baths. Clusters and etchants are crossed systematically, so this needn't be a workable etch, and one step's rate isn't a film's etch rate.", "cluster_smiles": "[SiH3:1][Br:2]", "etchant_smiles": "[OH-:3]", "numbered_atoms": "1 is the centre, 2 leaves it, and 3 or an atom like it attacks. Protons on N, O, S and halogens are free to move, so the names are of the starting forms.", "total_charge": -1, "method": {"search": "A learned potential (OrbMol-v2), with a correction for the solvent that we fitted to DFT, searched at random for the complexes, intermediates and saddles, with protons passing directly or by way of the other molecules. It kept only paths on which the named etchant breaks the named bond, though a water may bind the centre too, and which leave the cluster's other bonds whole. So an attack by another of the molecules, on another bond or on a capping group may be faster. Most of that search ran on a quicker network that we taught to copy the potential, which then refined the lowest. All structures are closed shells, so no path by way of radicals, or of the solid's own electrons and holes, was searched.", "structures_and_vibrations": "B3LYP-D4 in PySCF, in a C-PCM continuum of water with SMD's radii (but at least 2 Å for metals), then converged the lowest candidates, followed each saddle downhill to both its ends by relaxations in short steps, and gave the vibrations, by differences of its forces. Its basis is def2-SVP on H to F, and def2-TZVP on heavier atoms without the main groups' f functions, with diffuse functions on N, chalcogens and halogens. Every structure, vibration and energy here is from DFT or beyond. ", "energies": "Final energies are single points by PySCF, in the def2-TZVPD basis with density fitting, in SMD's continuum of water at 25 °C, with SMD18's radii for Br and I and at least 2 Å for each metal. Elements past Kr have def2's scalar-relativistic core potentials, and there is no other relativity, no spin–orbit coupling and no counterpoise correction. The second continuum is C-PCM, with 1.2 times the van der Waals radii (1.32 Å for H, and at least 2.4 Å for metals) and no surface tensions. The values in a vacuum are on the same structures. There most ions with two or more negative charges don't bind their last electrons, which only the basis holds in. CCSD(T) is a composite estimate of its basis limit in a vacuum, with ωB97M-V's solvation energy added: Hartree–Fock in quadruple zeta, MP2's correlation extrapolated from triple and quadruple zeta (both by PySCF), and Psi4's DLPNO-CCSD(T) less its local MP2 in triple zeta, with its normal cut-offs, but for a tight one on pairs and looser ones on triples. The bases are jun-cc-pV(n+d)Z for H, B to F and Al to Cl, cc-pwCVnZ for the d block, and aug-cc-pwCVnZ less its highest diffuse shell for the heavier p block, with core potentials from Cu on. The d block's outer cores and the heavier p block's d shells are correlated, and other cores are frozen. On 14 small reactions of ours, the local approximation was 0.014 eV (0.6% of their mean size) from canonical CCSD(T) on average, and at most 0.04 eV (3%), and bound every complex a little too weakly.", "charges_and_bond_orders": "Charges, Wiberg's bond orders (both in intrinsic atomic orbitals) and frontier levels are ωB97M-V's in SMD. Atoms are numbered by their lines in that point's own structure, and angles are in degrees.", "free_energies": "A free energy adds to each method's energy the zero-point and thermal terms of a rigid rotor and harmonic oscillator, with Grimme's free-rotor entropy for soft modes, at 1 mol/L. Each state is the lowest arrangement that was found for it, with no symmetry number or entropy of conformers, so values are for one bond. Changes of conformer and of hydrogen bonds, the moves of protons away from an intermediate's centre or within the reactants' and products' complexes, and a metal's uptake of water are all taken to be fast.", "barriers_and_rates": "The barrier is the largest rise in free energy along the path, from the separate reactants, their complex, or any intermediate that is reached before that rise's top. B3LYP-D4, with estimated thermal terms, judges which minima off the path are so reached. But where such a minimum seemed deep enough to raise the barrier, and its way in lay within about 30 kJ/mol of that top, ωB97M-V at 25 °C settles it for all methods. Every method's barrier is along the path that is lowest by ωB97M-V, which needn't be its own lowest. Rates are Eyring's, with no tunnelling or recrossing. The continuum is that of pure water at 25 °C at every temperature, which is a rough stand-in for a hot or concentrated bath, and its own entropy is counted in the energy. Bringing molecules together costs a gas's entropy here, so a barrier from the separate reactants probably grows too fast with temperature, by roughly 15 kJ/mol in 100 K, and these rates give no reliable activation energy."}, "known_errors": "These calculations missed their check against measurements, in every method. On 31 measured rates of molecules in water, ωB97M-V's barriers are 13 kJ/mol (17%) off on average, which is over a hundredfold in rate. It orders 49 of 53 clearly different pairs of molecules' rates rightly, but its differences are about as far off as the measured ones are large. Against 19 etch rates of Si, Ge and their compounds, each taken as one site's barrier, it's 27 kJ/mol (30%) off, and orders only 16 of 21 clear pairs rightly, so it doesn't predict selectivities. Its 22 activation energies are 30 kJ/mol (51%) too low on average. No molecule tested an oxidation, fluoride's attack on Si, or any bond of Si or Ge but Si–O, and nothing tested HfO₂, ZrO₂, a low-k film or any III–V compound but AlN. Water's own path also runs in such a bath, so a barrier above water's doesn't mean that this etchant slows the step. In our own tests, three new searches in place of the one, with an earlier and less thorough way of following them up, moved 102 barriers by 4 kJ/mol (6%) on average, 13 of them by over 10, and by at most 26. Converging and vibrating the structures again in a triple-zeta basis on every atom moved 21 smaller cases' barriers by 1.2 kJ/mol (1.4%) on average, and by at most 4. The forces leave out the grid's response. Adding it, on a finer grid, moved 34 structures' free energies by 0.3 kJ/mol on average (0.4% of a typical barrier), and by at most 3.", "separate_reactants": {"about": "The zero of every level is the cluster alone at 1 mol/L, and the etchant together with its waters at 1 mol/L, each in the continuum.", "cluster": {"centre": "Si1", "centre's_charge": 0.74, "centre's_neighbours": [{"atoms": "Si1–Br2", "group": "Br, which leaves", "length_ang": 2.266, "bond_order": 0.91, "charge": -0.33, "hydrogen_bonds_accepted": 0}, {"atoms": "Si1–H3", "group": "H", "length_ang": 1.477, "bond_order": 0.93, "charge": -0.14, "angle_from_the_leaving_atom": 107}, {"atoms": "Si1–H4", "group": "H", "length_ang": 1.477, "bond_order": 0.93, "charge": -0.14, "angle_from_the_leaving_atom": 107}, {"atoms": "Si1–H5", "group": "H", "length_ang": 1.477, "bond_order": 0.93, "charge": -0.14, "angle_from_the_leaving_atom": 107}], "highest_filled_eV": -10.611, "lowest_empty_eV": 0.806}, "etchant_with_its_waters": {"molecules": "OH⁻ + 3 H₂O", "highest_filled_eV": -9.85}}, "mechanism": "direct: no adduct of the new group was found to lie on the path", "lowest_path_found": [{"point": "the reactants' complex", "molecules": "SiH₃Br + OH⁻ + 3 H₂O", "free_energy_at_25_C_kJ_per_mol": {"ωB97M-V": 29.8, "PBE0-D3(BJ)": 31.4, "r²SCAN-D4": 29.1, "LC-ωPBE-D3(BJ)": 31.1, "CCSD(T)": 31.7, "ωB97M-V in C-PCM": 33.0}, "energy_without_thermal_terms_by_ωB97M-V_kJ_per_mol": -16.6, "centre": "Si1", "centre's_charge": 0.72, "centre's_neighbours": [{"atoms": "Si1–Br2", "group": "Br, which leaves", "length_ang": 2.284, "bond_order": 0.89, "charge": -0.34, "hydrogen_bonds_accepted": 0}, {"atoms": "Si1–H7", "group": "H", "length_ang": 1.473, "bond_order": 0.93, "charge": -0.14, "angle_from_the_leaving_atom": 106}, {"atoms": "Si1–H8", "group": "H", "length_ang": 1.473, "bond_order": 0.93, "charge": -0.14, "angle_from_the_leaving_atom": 106}, {"atoms": "Si1–H9", "group": "H", "length_ang": 1.472, "bond_order": 0.94, "charge": -0.14, "angle_from_the_leaving_atom": 106}]}, {"point": "held point 1", "what": "No lower saddle was found for this part, in which Si1–O5 forms, Si1–Br2 breaks and H13 moves from O5 to O6. In its place this is the structure relaxed with Si1–O5 held apart, from which DFT falls to the bonded side when it's let go.", "force_left_on_that_bond_eV_per_ang": 0.09, "free_energy_at_25_C_kJ_per_mol": {"ωB97M-V": 29.6, "PBE0-D3(BJ)": 30.4, "r²SCAN-D4": 28.8, "LC-ωPBE-D3(BJ)": 31.0, "CCSD(T)": 31.8, "ωB97M-V in C-PCM": 33.2}, "energy_without_thermal_terms_by_ωB97M-V_kJ_per_mol": -17.7, "note": "By ωB97M-V, with the thermal terms, it lies under a neighbouring minimum, and so is no barrier from that side.", "centre": "Si1", "centre's_charge": 0.72, "centre's_neighbours": [{"atoms": "Si1–Br2", "group": "Br, which leaves", "length_ang": 2.278, "bond_order": 0.89, "charge": -0.34, "hydrogen_bonds_accepted": 0}, {"atoms": "Si1–O5", "group": "OH₂", "length_ang": 3.367, "bond_order": 0.03, "charge": -0.88, "hydrogen_bonds_accepted": 0, "angle_from_the_leaving_atom": 176}, {"atoms": "Si1–H7", "group": "H", "length_ang": 1.474, "bond_order": 0.93, "charge": -0.14, "angle_from_the_leaving_atom": 106}, {"atoms": "Si1–H8", "group": "H", "length_ang": 1.473, "bond_order": 0.93, "charge": -0.14, "angle_from_the_leaving_atom": 106}, {"atoms": "Si1–H9", "group": "H", "length_ang": 1.477, "bond_order": 0.93, "charge": -0.14, "angle_from_the_leaving_atom": 106}]}, {"point": "the products' complex", "molecules": "SiH₄O + Br⁻ + 3 H₂O", "free_energy_at_25_C_kJ_per_mol": {"ωB97M-V": -109.5, "PBE0-D3(BJ)": -102.1, "r²SCAN-D4": -105.9, "LC-ωPBE-D3(BJ)": -99.4, "CCSD(T)": -108.5, "ωB97M-V in C-PCM": -122.9}, "energy_without_thermal_terms_by_ωB97M-V_kJ_per_mol": -173.2, "centre": "Si1", "centre's_charge": 1.04, "centre's_neighbours": [{"atoms": "Si1–Br2", "group": "Br, which leaves", "length_ang": 6.002, "bond_order": 0, "charge": -0.8, "hydrogen_bonds_accepted": 3}, {"atoms": "Si1–O4", "group": "OH", "length_ang": 1.656, "bond_order": 0.75, "charge": -0.89, "hydrogen_bonds_accepted": 2}, {"atoms": "Si1–H7", "group": "H", "length_ang": 1.48, "bond_order": 0.93, "charge": -0.17}, {"atoms": "Si1–H8", "group": "H", "length_ang": 1.485, "bond_order": 0.91, "charge": -0.19}, {"atoms": "Si1–H9", "group": "H", "length_ang": 1.485, "bond_order": 0.91, "charge": -0.19}]}], "barrier": {"at_25_C_kJ_per_mol": {"ωB97M-V": 29.8, "PBE0-D3(BJ)": 31.4, "r²SCAN-D4": 29.1, "LC-ωPBE-D3(BJ)": 31.1, "CCSD(T)": 31.8, "ωB97M-V in C-PCM": 33.2}, "range_over_the_methods_kJ_per_mol": 4.1, "that_range_as_percent_of_ωB97M-V's_barrier": 14, "by_ωB97M-V_it_runs": "from the separate reactants to the reactants' complex", "its_parts_by_ωB97M-V_kJ_per_mol": {"energy_in_a_vacuum": -47.7, "the_continuum": 31.1, "zero_point_energy": 5.5, "thermal_enthalpy": 3.9, "minus_T_times_entropy": 37.1}, "the_same_rise_by_the_structures'_B3LYP-D4_kJ_per_mol": 34.3}, "rates": [{"celsius": 25, "barrier_by_ωB97M-V_kJ_per_mol": 29.8, "log10_of_the_rate_per_second_with_1_mol_per_L_of_etchant": {"ωB97M-V": 7.6, "PBE0-D3(BJ)": 7.3, "r²SCAN-D4": 7.7, "LC-ωPBE-D3(BJ)": 7.3, "CCSD(T)": 7.2, "ωB97M-V in C-PCM": 7.0}}, {"celsius": 80, "barrier_by_ωB97M-V_kJ_per_mol": 37.7, "log10_of_the_rate_per_second_with_1_mol_per_L_of_etchant": {"ωB97M-V": 7.3, "PBE0-D3(BJ)": 7.1, "r²SCAN-D4": 7.4, "LC-ωPBE-D3(BJ)": 7.1, "CCSD(T)": 7.0, "ωB97M-V in C-PCM": 6.8}}], "net_reaction": {"about": "That bond's reaction with the neutral reagent, between separate molecules in the continuum with no explicit water, each at 1 mol/L but for water, which is pure. Against eight measured equilibria, ωB97M-V's net reactions are 28 kJ/mol (109%) too favourable for the four in which HF replaces a borate's OH, and 6 (47%) off on average for the rest.", "smiles": "O + [SiH3]Br >> Br + O[SiH3]", "free_energy_at_25_C_kJ_per_mol": {"ωB97M-V": 4.6, "PBE0-D3(BJ)": 12.1, "r²SCAN-D4": 4.6, "LC-ωPBE-D3(BJ)": 7.1, "CCSD(T)": 6.7, "ωB97M-V in C-PCM": -2.0}, "energy_without_thermal_terms_by_ωB97M-V_kJ_per_mol": 18.6}, "other_saddles_or_held_points": {"about": "These are the structures' own B3LYP-D4 energies, with no thermal terms, above the reactants' complex. None is on the paths above.", "list": [{"between": ["the reactants' complex", "an adduct"], "is_a_saddle": false, "energy_kJ_per_mol": 19.1, "changing_bonds_ang": ["Si–O 3.37"]}, {"between": ["the products' complex", "an adduct"], "is_a_saddle": true, "energy_kJ_per_mol": 41.3, "changing_bonds_ang": ["Si–O 2.34", "O–H 1.11", "O–H 1.36"]}]}, "starts_in_the_search": 9722, "doubts": ["Some of these results are doubtful; see the notes after them."], "series": ["Si–Br, with H or SiH₃ on the centre, in which what changes is the number of SiH₃ groups on the centre", "SiH₃–Br with each etchant"], "structures_ang": {"the separate cluster": ["Si 0.066 -0.167 0.071", "Br -0.707 1.794 -0.762", "H 0.302 0.038 1.514", "H 1.316 -0.482 -0.648", "H -0.977 -1.184 -0.174"], "the reactants' complex": ["Si -0.617 -0.869 1.497", "Br -1.303 -1.822 3.456", "O 2.293 1.184 0.391", "O 0.215 -2.045 -1.929", "O 0.348 0.468 -1.209", "O -1.851 1.818 -0.772", "H -0.457 0.566 1.791", "H 0.653 -1.532 1.157", "H -1.689 -1.142 0.526", "H 1.875 1.644 1.133", "H 0.274 -1.075 -1.625", "H 0.809 -2.527 -1.335", "H 0.649 0.878 -2.033", "H -1.728 2.256 0.083", "H 1.522 0.906 -0.211", "H -0.993 1.290 -0.919"], "held point 1": ["Si -1.431 -0.409 1.569", "Br -1.166 -1.302 3.647", "O 2.065 0.903 1.174", "O 1.292 -1.806 -1.645", "O -1.567 0.962 -1.503", "O 1.013 0.759 -1.209", "H -1.035 1.006 1.677", "H -0.559 -1.190 0.674", "H -2.860 -0.565 1.231", "H 1.495 1.499 1.681", "H 1.195 -0.806 -1.487", "H 0.804 -2.214 -0.915", "H -0.555 0.890 -1.409", "H -1.843 0.109 -1.867", "H 1.653 0.880 0.243", "H 1.499 1.283 -1.862"], "the products' complex": ["Si -0.101 1.815 -1.732", "Br 0.084 -2.621 2.308", "O -1.935 -0.632 0.606", "O 0.066 0.617 -0.601", "O 1.472 0.459 1.878", "O 1.284 -1.958 -0.803", "H 1.269 2.198 -2.138", "H -0.806 2.992 -1.161", "H -0.861 1.332 -2.912", "H -2.431 -0.068 1.220", "H -0.746 0.209 -0.176", "H -1.427 -1.251 1.183", "H 1.077 0.638 1.001", "H 1.126 -0.429 2.101", "H 0.984 -2.257 0.080", "H 0.945 -1.042 -0.855"]}, "notes_on_the_results": {"doubts": ["The highest point of the climb is the reactants' complex, and no saddle, so the barrier is only a rough one."]}, "run_times": ["search by a learned potential (OrbMol-v2) plus a model of solvation, 2 runs (11 to 16 atoms): 298 to 834 s each on 16 vCPUs (AMD EPYC, Intel Xeon).", "convergence of saddles, with the descents to their ends, by B3LYP-D4 in C-PCM water, in PySCF, 3 runs (16 atoms): 258 to 639 s each on 4 vCPUs (AMD EPYC).", "relaxation of the lowest candidates by B3LYP-D4 in C-PCM water, in PySCF, 7 runs (2 to 16 atoms): 16 to 231 s each on 4 vCPUs (AMD EPYC).", "vibrations by B3LYP-D4 in C-PCM water, in PySCF, 3 runs (16 atoms): 138 to 223 s each on 16 vCPUs (AMD EPYC).", "search by a learned potential (OrbMol-v2) plus a model of solvation, 4 runs (2 to 6 atoms): 10 to 18 s each on 4 vCPUs (AMD EPYC, Intel Xeon).", "vibrations by B3LYP-D4 in C-PCM water, in PySCF, 5 runs (2 to 11 atoms): 7 to 101 s each on 4 vCPUs (AMD EPYC).", "def2-TZVPD single points in PySCF, in four functionals in SMD water, and in ωB97M-V also in C-PCM and a vacuum, 8 runs (2 to 16 atoms): 16 to 224 s each on 4 vCPUs (AMD EPYC)."]}